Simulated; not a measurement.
{"formula": "PdIrO4", "space_group": "I4_1md", "property": "Mössbauer parameters", "of": {"nucleus": "193Ir"}, "method": {"name": "r²SCAN", "program": "dft", "known_error": "These runs use the DFT code's usual PAW data, as the ground state did."}, "notes": ["The hyperfine field rests on the calculated magnetic order, leaves out its orbital and dipolar parts, which can be as large, and isn't given as a value. It has hardly been tested at this nucleus, and may be several times off.", "Spin–orbit coupling is left out, which can move the gradients at and beside Ir. In our tests it moved some heavy elements' by next to nothing, and Bi's in Bi₂Se₃ by over half.", "The gradients are those of the magnetic state, whose order, uneven filling of the orbitals or slight distortion can give a site a gradient or an asymmetry that the structure's symmetry forbids.", "The gradient at Ir depends on how its open d shell is filled, which spin–orbit coupling, left out here, can change. In our tests on four salts of Fe with nearly degenerate d orbitals, the splittings were mostly 1.6 to 3 times too large.", "The remaining notes are on the crystal's structure and ground state.", "Without a U, r²SCAN can turn an insulating oxide or halide with moments into a metal.", "r²SCAN can give a metal moments that are too large, or that the real one lacks, and can choose the wrong order."], "caution": "The crystal's structure or ground state is in some doubt; see the notes after the results.", "values": {"sites": {"Ir": {"isomer_shift_mm_per_s": -0.51, "quadrupole_splitting_mm_per_s": -3.34, "Vzz_1e21_V_per_m2": -20.3, "asymmetry": 0.64, "Vzz_axis": "along c", "contact_hyperfine_field_T": null}}}, "structure": {"cell": {"a": 6.399, "c": 6.299}, "sites": [["Pd", "4a", 0, 0, 0], ["Ir", "4a", 0, 0, 0.4983], ["O", "8b", 0, 0.1898, 0.2525], ["O", "8b", 0, 0.1982, 0.7433]], "relaxed_in": "r²SCAN", "starting_structure": "a calculated one from the Alexandria database"}, "ground_state": {"method": "r²SCAN", "program": "dft", "energy_above_hull_meV_per_atom": 16, "magnetic_order": "antiferromagnetic"}, "notes_on_the_results": {"notes": ["The parameters are for atoms at rest. Velocities are for the γ ray of 73 keV. The splitting has the sign of eQVzz, for the ground level's tabulated quadrupole moment Q of +751 mb (Stone, IAEA, INDC(NDS)-0833, 2021).", "At Ir the calculation gives a contact hyperfine field of size 17.5 T.", "By Löwdin's projections in the DFT code, Ir's d orbitals hold 6.89 electrons, and dxy + dx²−y² − (dxz + dyz)/2 − dz² is −0.13, with z along the axis of Vzz. These counts move charge from anions to cations, so they compare only between sites with like neighbours, and to about 0.03 electron. A positive imbalance makes Vzz more positive, but uneven p orbitals, which aren't counted, often outweigh it.", "The isomer shift is against Ir metal, from the density at the nucleus by a straight line that is fitted to the measured shifts of 7 sites. So few sites make the known error itself unsure, and five of them are complex ions, which we calculated in salts of our own choice.", "The remaining notes are on the crystal's structure and ground state.", "The crystal lies 16 meV per atom above another structure of this formula, one from our own calculations in space group P2/m."]}, "run_times": {"this_property": ["r²SCAN single point with electric field gradients (12 atoms, 1,372 k-points, spin-polarised): 2.4 min on 4 vCPUs (Intel Xeon).", "r²SCAN single point with electric field gradients on a coarser k-mesh as a check (12 atoms, 9×9×9 k-mesh, spin-polarised): 3.2 min on 4 vCPUs (Intel Xeon).", "r²SCAN single point (12 atoms, 9×9×9 k-mesh, spin-polarised): 81 s on 16 vCPUs (AMD EPYC).", "Together these used 44 vCPU-minutes."]}}